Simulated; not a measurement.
{"formula": "CaLaY", "space_group": "I4mm", "property": "a calculation that gave no result", "of": {"calculation": "magnetocrystalline anisotropy", "settings": {"functional": "r2SCAN", "self-consistent": false}}, "method": {"name": "magnetocrystalline anisotropy, for the crystal as relaxed in r²SCAN", "program": "dft"}, "notes": ["The remaining notes are on the crystal's structure and ground state.", "r²SCAN can give a metal moments that are too large, or that the real one lacks, and can choose the wrong order."], "structure": {"cell": {"a": 3.748, "c": 16.333}, "sites": [["Ca", "2a", 0, 0, 0], ["La", "2a", 0, 0, 0.3211], ["Y", "2a", 0, 0, 0.6699]], "relaxed_in": "r²SCAN", "starting_structure": "a calculated one from the Alexandria database"}, "ground_state": {"method": "r²SCAN", "program": "dft", "energy_above_hull_meV_per_atom": 59, "magnetic_order": "antiferromagnetic"}, "notes_on_the_results": {"notes": ["The anisotropy is not settled, since the spins' response to spin–orbit coupling could not be solved."]}, "run_times": {"this_calculation": ["r²SCAN single point with force-theorem magnetic anisotropy, stopped by an error, 2 runs (6 atoms, 200 k-points, spin-polarised): 2.1 to 4.0 min each on 16 vCPUs (Intel Xeon)."]}}